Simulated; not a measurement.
{"formula": "Hf3NiPd2GaAl2", "space_group": "Amm2", "property": "electric field gradients and quadrupole couplings", "method": {"name": "r²SCAN", "program": "our DFT code", "known_error": "In our tests on 74 crystals, 83 quadrupole couplings of various elements lay typically 10% from the measured ones, and within 25% four times in five, though small ones can be far off."}, "notes": ["The gradients are for atoms at rest. Vzz is the tensor's principal value of largest size. A coupling is the size of eQVzz/h, for the isotope's tabulated quadrupole moment Q (Stone, IAEA, INDC(NDS)-0833, 2021). A site's number counts its element's sites in the structure's order.", "Spin–orbit coupling is left out, which can move the gradients at and beside Hf. In our tests it moved some heavy elements' by next to nothing, and Bi's in Bi₂Se₃ by over half.", "The gradient at Pd is what is left of large parts that cancel. In our repeats of gradients over 0.3 × 10²¹ V/m² that passed our other checks, our DFT code's and VASP's sizes differed by over a quarter at 3 of 36 sites of Pd and 12 of 55 of Pt.", "The gradient at Ni is less sure than the known error says. In our repeats of gradients over 0.3 × 10²¹ V/m² that passed our other checks, our DFT code's and VASP's sizes differed by over a quarter at 17 of 48 sites of Ni and 12 of 44 of Ir, against 4% of all others."], "caution": "Some of these results are doubtful; see the notes after them.", "structure": {"cell": {"a": 3.461, "b": 12.185, "c": 7.086}, "sites": [["Hf", "2a", 0, 0, 0], ["Hf", "4d", 0, 0.1956, 0.4051], ["Ni", "2a", 0, 0, 0.6024], ["Pd", "4e", 0.5, 0.1688, 0.101], ["Ga", "2b", 0.5, 0, 0.3519], ["Al", "4e", 0.5, 0.1221, 0.7282]], "relaxed_in": "r²SCAN", "starting_structure": "a calculated one from the Open Quantum Materials Database"}, "values": {"sites": {"Hf1": {"Vzz_1e21_V_per_m2": 9.62, "asymmetry": 0.52, "isotope": "177Hf", "quadrupole_coupling_size_MHz": 784, "highest_NQR_line_MHz": 163}, "Hf2": {"Vzz_1e21_V_per_m2": 8.05, "asymmetry": 0.51, "isotope": "177Hf", "quadrupole_coupling_size_MHz": 656, "highest_NQR_line_MHz": 137}, "Ni": {"Vzz_1e21_V_per_m2": 2.3, "asymmetry": 0.43, "isotope": "61Ni", "quadrupole_coupling_size_MHz": 9.01, "highest_NQR_line_MHz": 4.64}, "Pd": {"Vzz_1e21_V_per_m2": 11.1, "asymmetry": 0.27, "isotope": "105Pd", "quadrupole_coupling_size_MHz": 178, "highest_NQR_line_MHz": 52.5}, "Ga": {"Vzz_1e21_V_per_m2": -2.94, "asymmetry": 0.62, "isotope": "69Ga", "quadrupole_coupling_size_MHz": 12.2, "highest_NQR_line_MHz": 6.46}, "Al": {"Vzz_1e21_V_per_m2": -0.89, "asymmetry": 0.59, "Vzz_axis": "at 86° to its shortest bond (to Ni)", "isotope": "27Al", "quadrupole_coupling_size_MHz": 3.17, "highest_NQR_line_MHz": 0.896}}}, "ground_state": {"method": "r²SCAN", "program": "our DFT code", "energy_above_hull_meV_per_atom": 10, "magnetic_order": "none"}, "notes_on_the_results": {"notes": ["By Löwdin's projections, Al's p orbital along the axis of Vzz holds 0.92 electrons, and the two across it 0.82 each on average. These counts move charge from anions to cations, so they compare only between sites with like neighbours, and to about 0.03 electron. In our tests an imbalance of under 0.2 electron followed the gradient poorly.", "At Hf1, Hf2, Ni, Pd and Ga, a coarser mesh of k-points may change the gradient by up to a quarter, or by 0.04 × 10²¹ V/m² where it is small."]}, "run_times": {"this_property": ["Our DFT code, r²SCAN single point with electric field gradients, 2 runs (9 atoms): 32 s (1,296 k-points) and 47 s (2,688 k-points) on 16 vCPUs (AMD EPYC).", "Our DFT code, r²SCAN single point (9 atoms, 576 k-points): 75 s on 4 vCPUs (AMD EPYC).", "Together these used 26 vCPU-minutes."]}}